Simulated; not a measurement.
{"formula": "SrCN2", "space_group": "R-3m", "property": "effective masses", "method": {"name": "r²SCAN without spin–orbit coupling or phonons, as the bare bands' conductivity masses, averaged over each edge's carriers at 300 K", "program": "The DFT code and BoltzTraP2 26.3.1", "known_error": "In our tests against HSE06 with spin–orbit coupling, r²SCAN's mean masses were 8% off for the electrons of 12 semiconductors and 13% off for the holes of nine, which were mostly too light."}, "notes": ["A carrier's mass is the harmonic mean over directions.", "The distance to the next band is the least at one k-point, among the states within 0.1 eV of the edge.", "Coordinates of k are in the reciprocal axes of the conventional cell.", "The remaining notes are on the crystal's structure and ground state.", "The gap in r²SCAN is typically 20 to 30% too narrow, by our tests."], "structure": {"cell": {"a": 3.972, "c": 15.096}, "sites": [["Sr", "3a", 0, 0, 0], ["C", "3b", 0, 0, 0.5], ["N", "6c", 0, 0, 0.4185]], "relaxed_in": "r²SCAN", "starting_structure": "a measured one from the Crystallography Open Database"}, "values": {"electron_mass_mₑ": 0.59, "electron_masses_by_direction_mₑ": {"in the ab plane": 0.53, "along c": 0.76}, "electron_density_of_states_mass_mₑ": 0.59, "effective_density_of_conduction_states_at_300_K_per_cm3": 1.1e+19, "conduction_bottom_at": "Γ", "distance_to_the_next_conduction_band_eV": 3.09, "hole_mass_mₑ": 1.2, "hole_masses_by_direction_mₑ": {"in the ab plane": 1.9, "along c": 0.64}, "hole_density_of_states_mass_mₑ": 2.3, "effective_density_of_valence_states_at_300_K_per_cm3": 8.8e+19, "valence_top_at": "zone-boundary point k = (0, 0, 1.5)", "distance_to_the_next_valence_band_eV": 0.0}, "ground_state": {"method": "r²SCAN", "program": "dft", "energy_above_hull_meV_per_atom": 0, "magnetic_order": "none"}, "notes_on_the_results": {"notes": ["Two bands meet at the valence top."]}, "run_times": {"this_property": ["r²SCAN single point with band energies, 5 runs (4 atoms, 196 k-points): from 2 s (bands at 218 k-points) to 7 s (bands at 232 k-points) on 4 vCPUs, summing to 27 s.", "BoltzTraP2, band interpolation and Boltzmann transport (4 atoms, 3 bands, 508 irreducible k-points): 8 s on 4 vCPUs (AMD EPYC).", "Together these used 2.3 vCPU-minutes."]}}